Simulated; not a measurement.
{"series": "The resistivity of C paired with a vacancy or a displaced atom in conductors for wiring (those whose own defects typically add over 60 µΩ·cm per at.%)", "what_changes": "the conductor, and the pair", "about": "These values are gathered from the members' own records, and the series may have further members that aren't given here. A pair of members is compared in the methods that have both. The methods disagree on it if two put it in opposite orders, each by more than any stated margin, and it's otherwise too close to tell if one is within that margin. Signs are counted likewise. A percentage is null where the mean size is within the margin. Agreement between methods doesn't show that they're right.", "quantities": [{"quantity": "the added resistivity in the dilute limit, in µΩ·cm per at.%, as a mean over directions", "methods_and_checks": ["The cold residual resistivity of a lone relaxed defect, by plane-wave PAW DFT, with no spin–orbit coupling. This method passed its lab check on elemental metals. The main method differed from the measured residual resistivities of 67 solutes and vacancies, in 12 elemental metals, by 30% on average, where our limit for passing is 35%. The 6 vacancies were off by a factor of 1.6 on average (5 too high), and the 12 solutes in cobalt by a factor of 1.6 on average (11 too low). The worst was a magnetic solute, too low by a factor of 4.9 in r²SCAN, but within a quarter in three other functionals. The main method differed from 6 less certain values, among them Ru's only two, by a factor of 2.3 on average. We found no measurement for Rh, Ir or a compound."], "members": [{"member": "TiSi: C in a hole 2.9 Å from a vacancy on the Ti site", "note": "Defects add very much in this crystal, as they do in semimetals. The value is only the slope at vanishing concentration, with the pure, cold crystal's Fermi level. A whole at.% would shift and blur the bands, and may add far less, as it may at room temperature.", "r²SCAN": 104.0, "PBEsol": 97.0, "RPBE": 101.0, "LAK": 109.0}, {"member": "VSi2: C in a hole 2.5 Å from a vacancy on the V site", "note": "Defects add very much in this crystal, as they do in semimetals. The value is only the slope at vanishing concentration, with the pure, cold crystal's Fermi level. A whole at.% would shift and blur the bands, and may add far less, as it may at room temperature.", "r²SCAN": 89.2, "PBEsol": 81.4, "RPBE": 84.3, "LAK": 94.1}, {"member": "Ti3Al: C near the Al site, with its atom gone and one or more others displaced"}, {"member": "Ti5Si3: C in a hole 3.1 Å from a vacancy on the Si site", "note": "Defects add very much in this crystal, as they do in semimetals. The value is only the slope at vanishing concentration, with the pure, cold crystal's Fermi level. A whole at.% would shift and blur the bands, and may add far less, as it may at room temperature.", "r²SCAN": 65.8, "PBEsol": 64.7, "RPBE": 67.5, "LAK": 67.9}, {"member": "Ti5Si3: C on one of Si's sites, near Si on the Ti site 4d", "note": "Defects add very much in this crystal, as they do in semimetals. The value is only the slope at vanishing concentration, with the pure, cold crystal's Fermi level. A whole at.% would shift and blur the bands, and may add far less, as it may at room temperature. In r²SCAN it lies 2.7 eV above two separate defects, C between the sites and a vacancy on the Ti site 4d, so it's probably only metastable against parting into those.", "r²SCAN": 110.0, "PBEsol": 107.0, "RPBE": 113.0, "LAK": 113.0}]}]}